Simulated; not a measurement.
{"formula": "Hf5Sn3", "space_group": "P6_3/mcm", "property": "relaxed structure and ground state", "method": {"name": "r²SCAN+D3", "program": "dft", "in_general": "The crystal is relaxed with density functional theory in a plane-wave PAW code, using r²SCAN+D3, with spin. That is r²SCAN, a meta-GGA functional, with the D3(BJ) correction for dispersion forces. DFT starts from a learned potential's guess (PET-MAD or PET-OMat) where that lies near the starting structure, and from the starting structure too where the guess goes far. A few collinear magnetic orders are tried wherever a moment survives, and the relaxation keeps the starting symmetry unless such an order lowers it. All this is at 0 K, for perfectly ordered crystals, without zero-point energy, spin–orbit coupling or a Hubbard U. D3 adds an attraction between pairs of atoms, whose strength goes by their elements and their numbers of neighbours. It is used with Becke–Johnson damping and without its three-body term. D4 has one, but its pair terms differ too, since they depend on charges and have other fitted numbers. In the binding between layers, chains or molecules, that difference outweighed the triples in about half of 38 crystals that we compared. For some elements the pairs' strength can change abruptly with the number of neighbours, which put steps of up to 75 meV per atom in the energies of their measured crystals as we scaled the cells. Such steps turned up with Cr, Mn, Fe, Co, Ni, Ge, Mo, Tc, Ru, Pd, In, Sn, W, Re, Tl and Pb, though seldom with some of them.", "caveats": ["Grey tin, the reference for Sn, really lies about 0.02 eV per atom below white tin, the metal (Mehl et al., arXiv:2010.07168), and r²SCAN makes that 0.13. So a metal's formation energy can be about 0.1 eV too high for each Sn atom, as our fit to measured intermetallics also finds, with a wide scatter. That changes its energy above competing phases only as far as elemental Sn is one of those competing phases."]}, "notes": ["Grey tin, the reference for Sn, really lies about 0.02 eV per atom below white tin, the metal (Mehl et al., arXiv:2010.07168), and r²SCAN makes that 0.13. So a metal's formation energy can be about 0.1 eV too high for each Sn atom, as our fit to measured intermetallics also finds, with a wide scatter. That changes its energy above competing phases only as far as elemental Sn is one of those competing phases.", "The dispersion term of r²SCAN+D3 can change abruptly with an atom's number of neighbours. As we scaled measured crystals' cells, this put steps of up to 6 meV per atom in the energies of some with Sn. We didn't check this crystal or its elements' references for such a step. One could make its cell and energy wrong."], "structure": {"cell": {"a": 8.371, "c": 5.676}, "sites": [["Hf", "4d", "1/3", "2/3", 0], ["Hf", "6g", 0.2447, 0, 0.25], ["Sn", "6g", 0.6071, 0, 0.25]], "relaxed_in": "r²SCAN+D3", "starting_structure": "a measured one from the Crystallography Open Database", "before_relaxation": {"space_group": "P6_3/mcm", "cell": {"a": 8.376, "c": 5.737}, "sites": [["Hf", "4d", "1/3", "2/3", 0], ["Hf", "6g", 0.24, 0, 0.25], ["Sn", "6g", 0.615, 0, 0.25]]}}, "values": {"volume_Å3_per_atom": 21.53, "density_g_per_cm3": 12.04, "formation_energy_eV_per_atom": -0.47, "band_gap_eV": 0.0, "magnetic_order": "none"}, "measured": ["Measured at an unlisted temperature: a = 8.376 Å and c = 5.737 Å (Monatshefte für Chemie 91, 1174, 1960; COD 1523285). The relaxed volume is 1.2% smaller. In the measured cell, the relaxed fractional coordinates put every atom within 0.07 Å of its measured place."], "notes_on_the_results": {"notes": ["Relaxed Hf₅Sn₃: space group P6_3/mcm, 16 atoms in the primitive cell, 21.53 Å³ per atom, 12.04 g/cm³", "Neighbours: Hf1 has 8 Hf (2 at 2.84 and 6 at 3.52 Å) and 6 Sn at 2.94 Å. Hf2 has 5 Sn (2 at 2.88, 1 at 3.03 and 2 at 3.10 Å) and 10 Hf (4 at 3.50, 4 at 3.52 and 2 at 3.55 Å). Sn has 9 Hf at 2.88 to 3.10 Å and 2 Sn at 3.36 Å.", "Formation energy: −0.470 eV per atom, from hcp Hf (space group P6_3/mmc) and grey Sn (space group Fd-3m).", "Magnetism: no moments. No lower state came from starting with parallel spins.", "Band gap (r²SCAN+D3): none, so it is a metal. The density of states at the Fermi level, averaged over about 0.1 eV, is 0.45 per eV per atom."]}, "run_times": {"this_calculation": ["r²SCAN+D3 single point, 5 runs (16 atoms): from 25 s (150 k-points, light settings) to 53 s (150 k-points, spin-polarised, light settings) on 4 vCPUs (Intel Xeon), summing to 3.4 min.", "r²SCAN+D3 relaxation (16 atoms, 175 k-points, 5 steps): 12 s on 16 vCPUs (AMD EPYC).", "r²SCAN+D3 single point with band energies (16 atoms, 175 k-points, bands at 78 k-points): 28 s on 16 vCPUs (AMD EPYC).", "s-dftd3, D3 dispersion energies at several volumes (16 atoms): 1 s on 4 vCPUs (AMD EPYC).", "Together these used 24 vCPU-minutes."]}}